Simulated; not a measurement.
{"material": "amorphous SiO₂/largely crystalline HfO₂ with an oxide layer of 75% Ho and 25% Ge", "family": "dipole layers between amorphous silica and largely crystalline hafnia", "design": {"dopant": "Ho", "codopant": "Ge", "share": 25}, "added_cations_1e14_per_cm2": {"Ge": 1.81, "Ho": 5.44}, "method": "Learned potentials made this structure. NEP89 quenched the two films, and PET-MAD relaxed them, and then, with every mass set to 25 u, melted the middle of the stack at 5000 K, held it at 3200 K for 4.5 ps, cooled it to 1400 K in 9 ps and then to 100 K, and relaxed it. r²SCAN in our DFT code at 500 eV (PAW, Γ point, dipole correction) then relaxed it for up to 12 steps, towards 0.12 eV/Å. Atoms tagged 0 stayed where the potentials put them, and those tagged 2 moved as one body. The undoped stacks' and crystalline oxides' values were calculated beforehand in our DFT code, with the same PAW files. A threshold shift is the vacuum step of a blank, which is the same stack with a layer of HfO₂, less this stack's. The learned potential is poor for open 4f shells, so it melted Y in place of Ho, and only the DFT relaxation tells the two apart. There Ho is trivalent, with its 4f electrons held in the core, so their levels are left out of the gap.", "check_against_measurements": "This method missed its check: for six elements, differences between mean shifts were 0.32 V off, where 0.25 was allowed and predicting no change gives 0.44. That supports a large change's direction, and not its size. The other quantities are unchecked. No measured shift was compared for Ge. No measured shift was compared for Ho.", "limits": "There is no silicon channel, gate metal or fixed charge, and the layer was put at the interface by hand. The potentials have no explicit long-range electrostatics. PET-MAD's energies favour large dipoles more than r²SCAN's do, so it probably exaggerates differences between layers. The slab's free faces can set its gap. The melt's height is fixed by an assumed volume for each oxide, which the added thickness mostly repeats.", "note": "This is one small glass. Its step scatters from glass to glass by 0.6 to 1.2 V, depending on the layer, so only the mean of many is a prediction. A state's shares are as our DFT code divides it among the atoms, and another division would give other shares.", "caution": "Some of these results are doubtful; see the notes after them.", "zero_of_the_shifts": "The blank only adds HfO₂ to HfO₂, which should shift nothing, yet its vacuum step lies 0.26 ± 0.05 V from that of the stack with no layer, for an unknown cause. So the zero of these shifts is unsure by about that much, and those from the blank were mostly more negative than the measured ones.", "threshold_shift_of_all_cells_V": {"mean": -0.332, "standard_error": 0.077, "cells": 127, "mean_from_the_stack_with_no_layer": -0.067}, "r2SCAN": {"vacuum_step_hafnia_less_silica_eV": -1.316, "slab_gap_eV": 4.346, "highest_filled_state_shares": {"O": 0.95, "Si": 0.0, "Hf": 0.04, "Ho": 0.01, "Ge": 0.0}, "lowest_empty_state_shares": {"O": 0.56, "Si": 0.01, "Hf": 0.23, "Ho": 0.04, "Ge": 0.16}, "threshold_shift_V": -0.023, "largest_force_left_eV_per_angstrom": 0.885, "dopants": {"Ge": {"effective_coordination_number": 3.9, "oxygen_bond_angstrom": 1.765, "share_of_its_oxygens_on_Si": 0.29, "share_of_its_oxygens_on_Hf": 0.29}, "Ho": {"effective_coordination_number": 5.27, "oxygen_bond_angstrom": 2.259, "share_of_its_oxygens_on_Si": 0.42, "share_of_its_oxygens_on_Hf": 0.54}}, "Si_O_Si_bridges": 43, "oxygens_on_one_Si": 10, "O_O_bonds": 0}, "structure_from_the_learned_potentials": {"cell_angstrom": [10.5, 10.5, 30.0], "elements": "O Si O O O O Si O O O Si O O O Si O O Si O Si O Si O O O Si O Si Si O Si Si O O O O Si O O O O O Si O O O O O Si Si Si Si O O O O O O O O Si O O Si Si Si O O Si O Si O Hf O O O Hf Hf Hf O O O Hf Hf O O O Hf Hf O O Hf O O O O Hf O O Hf Hf Hf O O O O O O Hf O Hf O O O O O Hf O Hf Hf O Hf O Hf O O O O O O Hf O Hf O O O O O Hf Hf O O O O Ho O O O O Ho O O O O Ho Ho O O Ge O Ge O Ho Ho O", "tags": "101011110110010110111010100010111101110000100001001010100100000101101100222222211122122112121111122112221122211121212121212121212211221212111211111111111111111111111", "positions_angstrom": [[1.35, 9.343, 13.772], [9.276, 6.598, 9.184], [1.707, 5.96, 14.629], [2.996, 5.014, 5.467], [6.326, 2.528, 11.318], [6.788, 9.518, 13.34], [10.264, 3.344, 12.207], [5.301, 1.659, 13.791], [1.563, 6.036, 7.198], [6.706, 5.73, 12.101], [3.002, 6.102, 13.725], [9.256, 2.443, 7.751], [2.486, 1.594, 9.191], [8.155, 0.992, 14.202], [8.118, 1.306, 7.64], [8.001, 0.587, 11.49], [6.884, 3.705, 13.653], [5.619, 5.34, 8.738], [3.708, 9.913, 14.729], [4.365, 9.584, 10.751], [9.076, 6.306, 10.762], [3.418, 9.474, 7.721], [8.002, 3.897, 19.107], [8.483, 7.932, 8.665], [0.284, 7.403, 12.49], [4.455, 5.193, 6.17], [5.246, 6.572, 5.807], [1.819, 4.564, 6.534], [2.918, 9.345, 13.45], [4.248, 5.209, 7.828], [10.451, 8.56, 13.575], [1.655, 2.773, 10.012], [9.819, 7.985, 14.946], [0.691, 2.34, 11.29], [0.328, 7.123, 9.13], [3.296, 9.911, 11.997], [8.068, 10.408, 12.942], [2.788, 3.818, 10.456], [0.644, 3.569, 9.038], [4.739, 2.2, 7.884], [10.146, 8.079, 6.756], [4.772, 8.794, 7.145], [9.978, 6.077, 12.115], [6.522, 4.073, 8.219], [7.016, 1.912, 6.606], [3.622, 9.763, 9.324], [6.17, 6.789, 8.266], [5.509, 0.22, 10.684], [5.922, 2.996, 7.128], [5.887, 7.631, 6.892], [6.787, 1.162, 10.576], [8.675, 8.676, 7.24], [3.483, 7.758, 13.692], [8.685, 10.321, 7.289], [9.428, 9.578, 12.892], [0.257, 4.085, 6.431], [2.465, 3.141, 7.055], [0.482, 4.805, 12.016], [2.119, 8.528, 7.574], [7.323, 1.287, 9.055], [10.026, 3.853, 7.885], [3.101, 0.407, 6.988], [5.366, 3.873, 5.868], [5.734, 2.818, 12.816], [0.922, 7.451, 7.637], [7.761, 4.688, 12.666], [8.918, 5.684, 13.318], [9.201, 5.213, 8.285], [3.89, 4.641, 11.269], [5.014, 5.188, 10.229], [3.167, 1.871, 7.736], [7.318, 8.254, 6.402], [9.791, 2.411, 23.004], [8.436, 9.414, 24.464], [3.185, 5.91, 24.474], [8.436, 5.91, 24.465], [9.804, 5.909, 22.997], [7.134, 4.158, 24.103], [9.803, 9.412, 22.995], [7.633, 5.944, 20.469], [9.957, 8.982, 17.378], [5.038, 4.246, 18.86], [1.889, 7.66, 24.104], [7.141, 7.661, 24.095], [2.183, 8.25, 16.477], [8.377, 0.674, 22.514], [5.986, 2.413, 24.532], [9.586, 2.538, 18.969], [6.777, 7.739, 20.538], [3.127, 4.153, 22.523], [5.903, 2.109, 16.738], [1.881, 0.662, 24.111], [5.264, 0.775, 19.08], [7.714, 9.546, 20.552], [3.296, 3.081, 16.959], [2.879, 8.054, 19.49], [4.214, 9.486, 18.912], [0.733, 2.411, 24.533], [5.656, 4.158, 22.719], [3.776, 2.216, 18.612], [1.208, 4.068, 20.647], [4.551, 5.911, 23.001], [0.408, 4.158, 22.721], [5.996, 5.916, 24.524], [5.129, 5.898, 20.915], [8.169, 7.799, 18.882], [3.14, 7.663, 22.519], [5.655, 0.665, 22.719], [4.539, 2.412, 23.01], [10.455, 0.774, 18.577], [9.288, 9.662, 19.134], [2.376, 5.674, 20.266], [5.997, 9.409, 24.525], [2.851, 0.408, 18.347], [5.666, 7.662, 22.707], [7.417, 10.229, 16.705], [7.134, 0.664, 24.102], [5.138, 9.479, 20.892], [4.551, 9.412, 23.003], [4.088, 7.772, 15.905], [3.177, 2.414, 24.492], [1.167, 7.438, 20.444], [8.378, 4.152, 22.515], [6.412, 4.283, 20.395], [0.744, 5.914, 24.528], [10.45, 9.091, 20.637], [3.185, 9.414, 24.475], [6.074, 7.824, 15.262], [0.407, 0.665, 22.72], [3.126, 0.674, 22.524], [4.024, 6.2, 19.214], [10.118, 2.604, 20.861], [1.883, 4.158, 24.11], [8.428, 2.413, 24.483], [5.807, 2.475, 21.001], [0.418, 7.661, 22.711], [4.756, 9.268, 17.043], [8.391, 7.663, 22.51], [6.436, 0.594, 20.679], [9.149, 5.836, 18.997], [8.775, 2.324, 16.607], [0.743, 9.408, 24.526], [2.552, 2.815, 19.994], [8.713, 3.654, 11.755], [0.589, 6.791, 16.374], [10.166, 2.915, 13.78], [10.319, 5.857, 20.926], [3.152, 5.814, 12.137], [5.019, 8.187, 11.129], [8.038, 8.025, 16.464], [4.056, 6.167, 17.187], [5.45, 7.675, 19.051], [8.989, 6.08, 17.011], [7.888, 1.136, 19.016], [5.725, 0.079, 15.12], [1.246, 10.233, 16.929], [0.193, 4.196, 18.834], [4.329, 5.672, 14.588], [9.529, 1.801, 14.98], [4.451, 3.734, 12.476], [7.372, 1.372, 17.279], [0.415, 6.929, 18.714], [5.854, 7.454, 12.92], [4.845, 4.231, 16.26], [0.37, 0.906, 15.456]]}, "structure_after_r2SCAN": {"cell_angstrom": [10.5, 10.5, 30.0], "elements": "O Si O O O O Si O O O Si O O O Si O O Si O Si O Si O O O Si O Si Si O Si Si O O O O Si O O O O O Si O O O O O Si Si Si Si O O O O O O O O Si O O Si Si Si O O Si O Si O Hf O O O Hf Hf Hf O O O Hf Hf O O O Hf Hf O O Hf O O O O Hf O O Hf Hf Hf O O O O O O Hf O Hf O O O O O Hf O Hf Hf O Hf O Hf O O O O O O Hf O Hf O O O O O Hf Hf O O O O Ho O O O O Ho O O O O Ho Ho O O Ge O Ge O Ho Ho O", "tags": "101011110110010110111010100010111101110000100001001010100100000101101100222222211122122112121111122112221122211121212121212121212211221212111211111111111111111111111", "positions_angstrom": [[1.755, 9.026, 13.895], [9.276, 6.598, 9.184], [1.865, 6.148, 14.243], [2.996, 5.014, 5.467], [6.599, 2.476, 11.448], [7.21, 9.646, 13.464], [10.518, 3.455, 12.232], [5.492, 1.992, 14.087], [1.563, 6.036, 7.198], [6.862, 5.674, 11.954], [3.274, 6.157, 13.557], [9.256, 2.443, 7.751], [2.486, 1.594, 9.191], [8.657, 1.244, 14.015], [8.118, 1.306, 7.64], [8.142, 0.432, 11.391], [6.985, 3.89, 13.679], [5.619, 5.34, 8.738], [4.002, 10.137, 14.641], [4.485, 9.597, 10.69], [9.086, 6.341, 10.755], [3.418, 9.474, 7.721], [9.026, 3.637, 18.863], [8.483, 7.932, 8.665], [0.388, 7.561, 12.242], [4.455, 5.193, 6.17], [5.246, 6.572, 5.807], [1.819, 4.564, 6.534], [3.301, 9.278, 13.478], [4.248, 5.209, 7.828], [10.744, 8.597, 13.475], [1.713, 2.812, 9.978], [10.011, 7.964, 14.748], [0.859, 2.4, 11.315], [0.328, 7.123, 9.13], [3.447, 9.795, 11.966], [8.472, 10.526, 12.922], [2.868, 3.886, 10.31], [0.644, 3.569, 9.038], [4.739, 2.2, 7.884], [10.146, 8.079, 6.756], [4.772, 8.794, 7.145], [10.123, 6.186, 12.025], [6.522, 4.073, 8.219], [7.016, 1.912, 6.606], [3.622, 9.763, 9.324], [6.17, 6.789, 8.266], [5.51, 0.35, 10.707], [5.922, 2.996, 7.128], [5.887, 7.631, 6.892], [6.897, 1.125, 10.597], [8.675, 8.676, 7.24], [4.066, 7.748, 13.621], [8.685, 10.321, 7.289], [9.918, 9.832, 12.864], [0.257, 4.085, 6.431], [2.465, 3.141, 7.055], [0.623, 4.929, 11.871], [2.119, 8.528, 7.574], [7.323, 1.287, 9.055], [10.026, 3.853, 7.885], [3.101, 0.407, 6.988], [5.366, 3.873, 5.868], [5.879, 2.915, 12.824], [0.922, 7.451, 7.637], [7.951, 4.756, 12.646], [9.069, 5.814, 13.24], [9.201, 5.213, 8.285], [3.976, 4.627, 11.185], [5.141, 5.172, 10.229], [3.167, 1.871, 7.736], [7.318, 8.254, 6.402], [11.028, 2.187, 22.652], [9.673, 9.191, 24.113], [4.422, 5.687, 24.122], [9.673, 5.687, 24.114], [11.041, 5.686, 22.645], [8.372, 3.934, 23.752], [11.041, 9.188, 22.644], [8.675, 5.74, 20.134], [10.998, 8.906, 17.011], [6.043, 3.976, 18.643], [3.126, 7.437, 23.752], [8.378, 7.438, 23.744], [3.08, 8.018, 16.269], [9.614, 0.451, 22.162], [7.223, 2.189, 24.18], [10.622, 2.316, 18.608], [7.835, 7.545, 20.166], [4.365, 3.93, 22.171], [6.725, 1.954, 16.582], [3.118, 0.439, 23.76], [6.407, 0.461, 18.656], [8.813, 9.332, 20.301], [4.147, 2.782, 16.709], [3.963, 7.8, 19.14], [5.247, 9.237, 18.519], [1.971, 2.187, 24.182], [6.894, 3.935, 22.368], [4.88, 2.022, 18.298], [2.252, 3.836, 20.241], [5.789, 5.688, 22.65], [1.645, 3.935, 22.369], [7.233, 5.692, 24.172], [6.237, 5.728, 20.579], [9.203, 7.67, 18.581], [4.377, 7.439, 22.168], [6.892, 0.441, 22.368], [5.776, 2.189, 22.659], [11.539, 0.599, 18.219], [10.386, 9.466, 18.806], [3.427, 5.446, 19.906], [7.234, 9.186, 24.174], [3.965, 0.174, 17.911], [6.904, 7.439, 22.356], [8.135, 10.063, 16.351], [8.371, 0.44, 23.751], [6.22, 9.226, 20.511], [5.788, 9.189, 22.652], [4.856, 7.295, 15.72], [4.414, 2.19, 24.14], [2.216, 7.203, 20.046], [9.615, 3.928, 22.163], [7.455, 4.043, 20.093], [1.981, 5.691, 24.176], [11.58, 8.895, 20.293], [4.422, 9.19, 24.124], [6.748, 7.189, 14.874], [1.645, 0.442, 22.369], [4.364, 0.451, 22.173], [5.102, 5.93, 18.915], [11.228, 2.373, 20.499], [3.12, 3.934, 23.758], [9.665, 2.189, 24.131], [6.779, 2.212, 20.614], [1.655, 7.438, 22.359], [5.71, 8.933, 16.607], [9.628, 7.44, 22.158], [7.518, 0.344, 20.32], [10.127, 5.6, 18.673], [9.547, 2.165, 16.466], [1.981, 9.185, 24.175], [3.605, 2.572, 19.655], [8.917, 3.631, 11.908], [1.124, 6.976, 16.113], [10.679, 3.125, 13.812], [11.404, 5.632, 20.577], [3.345, 5.88, 11.977], [5.326, 8.283, 10.983], [8.423, 7.778, 16.25], [5.092, 5.744, 16.92], [6.546, 7.439, 18.6], [9.708, 5.945, 16.764], [8.946, 0.873, 18.732], [6.104, 0.197, 15.131], [2.266, 10.173, 16.459], [1.191, 3.995, 18.457], [4.424, 5.468, 14.478], [10.185, 1.776, 14.804], [4.526, 3.648, 12.337], [8.191, 1.125, 17.094], [1.349, 6.747, 18.361], [6.422, 7.575, 12.651], [5.534, 3.88, 15.657], [1.031, 0.829, 15.135]]}, "notes_on_the_results": {"known_limit": "Where our DFT code holds a lanthanide's 4f shell in the core, it uses pslibrary's PAW files with an added f projector. That projector was set by agreement with VASP, so a repeat in VASP isn't wholly independent. "}, "run_times": ["melt and quench of 2 cells with the learned potential PET-MAD, 64 runs (165 atoms): 2,125 to 6,753 s each on 4 vCPUs (AMD EPYC, Intel Xeon).", "r²SCAN relaxation in our DFT code, 128 runs (165 atoms): 125 to 867 s each on 16 vCPUs (AMD EPYC, Intel Xeon).", "HSE06 single point in our DFT code, 4 runs (165 atoms): 452 to 1,089 s each on 16 vCPUs (AMD EPYC, Intel Xeon)."]}